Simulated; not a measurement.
{"formula": "Rb2(N3)Br", "space_group": "P4/mbm", "property": "band gap", "method": {"name": "HSE06, without phonons or spin–orbit coupling, but for the values that name the coupling", "program": "dft"}, "notes": ["The remaining notes are on the crystal's structure and ground state.", "r²SCAN makes azides too stable beside N₂. So an azide can seem stable though the real one would release energy by giving off N₂."], "values": {"band_gap_eV": 5.23, "gap_type": "direct", "valence_top_at": "Z", "conduction_bottom_at": "Z", "least_direct_gap_eV": 5.23, "band_gap_with_spin_orbit_eV": 5.23}, "structure": {"cell": {"a": 6.024, "c": 7.658}, "sites": [["Rb", "4e", 0, 0, 0.2481], ["N", "2c", 0, 0.5, 0.5], ["N", "4h", 0.138, 0.638, 0.5], ["Br", "2d", 0, 0.5, 0]], "relaxed_in": "r²SCAN+rVV10", "starting_structure": "a calculated one, made by putting other elements into a structure from the Materials Project or the Crystallography Open Database and relaxing it with the learned potential PET-OMat"}, "ground_state": {"method": "r²SCAN+rVV10", "program": "dft", "energy_above_hull_meV_per_atom": 0, "band_gap_eV": 4.5, "magnetic_order": "none"}, "notes_on_the_results": {"notes": ["Spin–orbit coupling doesn't change the gap in r²SCAN on this structure, and so is taken not to change HSE06's."], "on_the_method": {"known_error": "In our tests on ten ionic halides to which it gave 4 to 6 eV, HSE06 was 1.1 to 2.6 eV narrower than the measured band gap."}}, "run_times": {"this_property": ["HSE06 single point with band energies (12 atoms, 3×3×3 k-mesh, bands at 4 k-points): 7 s on 16 vCPUs (AMD EPYC).", "r²SCAN single point, 2 runs (12 atoms): 8 s (36 k-points) and 15 s (150 k-points) on 4 vCPUs (Intel Xeon).", "r²SCAN single point with band energies, 2 runs (12 atoms, 36 k-points): 11 s (bands at 14 k-points) and 19 s (bands at 43 k-points) on 4 vCPUs (Intel Xeon).", "r²SCAN+SOC single point with band energies (12 atoms, 36 k-points, with a search for the band edges over many further k-points): 5 s on 16 vCPUs (AMD EPYC).", "Together these used 6.7 vCPU-minutes.", "Of these, the runs added for a study of the band edges with spin–orbit coupling (methods run: r²SCAN, r²SCAN+SOC) used 4.9 vCPU-minutes.", "A calculation may also rest on runs that weren't added for it."]}}